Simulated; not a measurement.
{"formula": "K3TaSe4", "space_group": "Pnma", "property": "effective masses", "method": {"name": "r²SCAN+rVV10 without spin–orbit coupling or phonons, as the bare bands' conductivity masses, averaged over each edge's carriers at 300 K", "program": "The DFT code and BoltzTraP2 26.3.1", "known_error": "In our tests against HSE06 with spin–orbit coupling, r²SCAN's mean masses were 8% off for the electrons of 12 semiconductors and 13% off for the holes of nine, which were mostly too light."}, "notes": ["A carrier's mass is the harmonic mean over directions.", "The distance to the next band is the least at one k-point, among the states within 0.1 eV of the edge.", "Spin–orbit coupling on its heavy atoms can change the masses markedly.", "The remaining notes are on the crystal's structure and ground state.", "The gap in r²SCAN+rVV10 is typically 20 to 30% too narrow, by our tests."], "values": {"electron_mass_mₑ": 2.4, "electron_masses_by_direction_mₑ": {"along a": 1.9, "along c": 2.5, "along b": 3.4}, "electron_density_of_states_mass_mₑ": 2.9, "effective_density_of_conduction_states_at_300_K_per_cm3": 1.2e+20, "conduction_bottom_at": "Γ", "distance_to_the_next_conduction_band_eV": 0.0, "hole_mass_mₑ": 1.9, "hole_masses_by_direction_mₑ": {"along b": 1.4, "along a": 1.7, "along c": 3.5}, "hole_density_of_states_mass_mₑ": 1.7, "effective_density_of_valence_states_at_300_K_per_cm3": 5.8e+19, "valence_top_at": "Γ", "distance_to_the_next_valence_band_eV": 0.09}, "structure": {"cell": {"a": 9.59, "b": 11.022, "c": 9.652}, "sites": [["K", "4c", 0.1293, 0.25, 0.0883], ["K", "8d", 0.0563, 0.5455, 0.2915], ["Ta", "4c", 0.2116, 0.25, 0.5156], ["Se", "4c", 0.19, 0.25, 0.762], ["Se", "4c", 0.4824, 0.25, 0.0847], ["Se", "8d", 0.1663, 0.5706, 0.9475]], "relaxed_in": "r²SCAN+rVV10", "starting_structure": "a calculated one from the Materials Cloud three-dimensional crystals database, as copied in the data set Massive Atomic Diversity"}, "ground_state": {"method": "r²SCAN+rVV10", "program": "dft", "energy_above_hull_meV_per_atom": 0, "magnetic_order": "none"}, "run_times": {"this_property": ["r²SCAN+rVV10 single point with band energies, 6 runs (32 atoms, 8 k-points): from 13 s (bands at 16 k-points) to 2.7 min (bands at 320 k-points) on 16 vCPUs (AMD EPYC), summing to 8.7 min.", "r²SCAN+rVV10 single point with band energies (32 atoms, 8 k-points, bands at 1 k-point): 20 s on 4 vCPUs (AMD EPYC).", "BoltzTraP2, band interpolation and Boltzmann transport (32 atoms, 16 bands, 427 irreducible k-points): 6 s on 4 vCPUs (Intel Xeon).", "Together these used 2.3 vCPU-hours."]}}